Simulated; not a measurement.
{"formula": "Ta3AlC2", "space_group": "P6_3/mmc", "property": "vacancy", "of": {"defect": "Ta vacancy", "site": ["Ta", "4f", "1/3", "2/3", 0.1342], "charge": 0}, "method": {"name": "r²SCAN supercell, relaxed in a fixed cell", "program": "dft", "known_error": "In 25 pure metals the vacancy's energy was 0.3 eV from the measured one on average and up to 1.1 eV off; no alloy or metallic compound was checked, and of magnetic compounds only two oxides, whose O vacancies were 0.3 and 0.9 eV too high."}, "notes": ["It is in a supercell of 108 atoms that repeats every 9.3 Å.", "In the compound the chemical potential of Ta is at most its element's, and wherever it is lower, the vacancy costs less by as much.", "An element's sites are numbered in the order in which the structure lists them.", "The values leave out spin–orbit coupling."], "structure": {"cell": {"a": 3.088, "c": 19.189}, "sites": [["Ta", "2a", 0, 0, 0], ["Ta", "4f", "1/3", "2/3", 0.1342], ["Al", "2b", 0, 0, 0.25], ["C", "4f", "1/3", "2/3", 0.5682]], "relaxed_in": "r²SCAN", "starting_structure": "a measured one from the Crystallography Open Database"}, "values": {"formation_energy_with_its_atom_put_in_its_element_eV": 3.99, "the_same_with_no_atom_moved_eV": 4.56, "element_as": "bcc Ta (space group Im-3m)", "change_of_net_moment_muB": 0.0}, "ground_state": {"method": "r²SCAN", "program": "dft", "energy_above_hull_meV_per_atom": 0, "magnetic_order": "none"}, "notes_on_the_results": {"notes": ["Of the sites that DFT relaxed, the cheapest is Ta2.", "Relaxing moves the nearest atoms: 3 C by 0.02 Å outwards.", "A learned potential (PET-OMat) gave DFT its first guesses, and found no other low minimum by pushing the atoms around this vacancy. Two further starting structures for DFT had two opposite C inside the vacancy as a dimer, which published calculations find lowest in rock-salt carbides of Ti, Zr, Hf and V, though not of Nb or Ta (Smirnova et al., arXiv:2310.04841). Those gave no lower form. Also relaxed: Ta1 from its first guess, 0.52 eV higher (its largest move is Ta's 0.06 Å); Ta1 from a starting structure with a dimer, 7.35 eV higher (its largest move is C's 2.00 Å and its shortest new contact is C–C at 1.56 Å); Ta1 from a starting structure with a dimer, 7.58 eV higher (its largest move is C's 2.33 Å and its shortest new contact is C–C at 1.47 Å). That comparison is only on the relaxation's coarser k-points."]}, "run_times": {"this_property": ["The learned potential PET-OMat, relaxations of a supercell with a vacancy (107 atoms, 2 defect positions): 30 s on 16 vCPUs (AMD EPYC).", "r²SCAN relaxation in a fixed cell, 5 runs (18 k-points): from 72 s (107 atoms, 5 steps) to 2.1 min (107 atoms, 6 steps) on 16 vCPUs (AMD EPYC), summing to 7.5 min.", "r²SCAN single point, 11 runs (107 atoms): from 36 s (18 k-points) to 3.1 min (147 k-points) on 16 vCPUs (AMD EPYC), summing to 19 min.", "r²SCAN single point, 2 runs (12 atoms): 5 s (162 k-points) and 10 s (1,323 k-points) on 4 vCPUs (Intel Xeon 6975P-C).", "Together these used 7.2 vCPU-hours.", "Its runs, timed or not, include those on the perfect crystal, but not any shared ones behind its element's energy."]}}